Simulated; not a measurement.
{"formula": "Ce2Te7O17Br2", "space_group": "P2/c", "property": "refractive index and optical absorption", "method": {"name": "r²SCAN by independent particles, moved to HSE06's gap, without excitons, local fields, phonons or spin–orbit coupling", "program": "dft", "known_error": "In our tests on 54 crystals with direct gaps over 1.2 eV, it missed the refractive index measured below the gap by 3% on average, while Abbe numbers were about a quarter too high, and absorption near the edge was often only half the measured."}, "notes": ["If p, d or f levels of Te form a band edge, spin–orbit coupling mixes them, which can brighten a weak or forbidden transition, though not one that parity forbids, and can shrink the spread between polarisations. r²SCAN misplaces the f levels of Ce, so the transitions from or to them are unreliable.", "The onsets share the error of HSE06's gap. In our three tests on gaps that end in an empty f level, HSE06 without spin–orbit coupling lay 0 to 1.1 eV above the measured optical gap.", "Coordinates of k are in the reciprocal axes of the conventional cell.", "The remaining notes are on the crystal's structure and ground state.", "The gap in r²SCAN is typically 20 to 30% too narrow, by our tests.", "With spin–orbit coupling a gap in r²SCAN is usually too narrow, so it needn't be nearer the real one than the gap without."], "caution": "Some of these results are doubtful; see the notes after them.", "values": {"refractive_index_at_long_wavelengths": 2.14, "electronic_permittivity": 4.59, "refractive_index_at_589_nm": 2.28, "refractive_index_at_589_nm_by_polarisation": {"perpendicular to the bc plane": 2.25, "along c": 2.28, "along b": 2.32}, "birefringence_at_long_wavelengths": 0.052, "birefringence_at_589_nm": 0.069, "abbe_number": null, "onset_of_direct_absorption_at_1_per_μm_eV": 2.52, "onset_above_band_gap_eV": 0.11, "onset_of_direct_absorption_at_10_per_μm_eV": 2.94, "direct_absorption_at_589_nm_per_μm": 0, "efficiency_of_an_ideal_solar_cell_0.5_μm_thick_by_direct_absorption_percent": 11.6}, "structure": {"cell": {"a": 9.821, "b": 5.434, "c": 20.359, "beta": 110.78}, "sites": [["Ce", "4g", 0.0047, 0.1352, 0.4086], ["Te", "2e", 0, 0.4393, 0.25], ["Te", "4g", 0.2641, 0.3261, 0.579], ["Te", "4g", 0.2852, 0.3969, 0.909], ["Te", "4g", 0.326, 0.018, 0.7552], ["Br", "4g", 0.4708, 0.1673, 0.0807], ["O", "2f", 0.5, 0.8095, 0.25], ["O", "4g", 0.098, 0.2083, 0.2142], ["O", "4g", 0.1159, 0.9016, 0.0325], ["O", "4g", 0.1377, 0.4309, 0.0882], ["O", "4g", 0.1391, 0.1658, 0.8993], ["O", "4g", 0.1576, 0.3636, 0.349], ["O", "4g", 0.2137, 0.1259, 0.6631], ["O", "4g", 0.2219, 0.4076, 0.4766], ["O", "4g", 0.2749, 0.277, 0.8013]], "relaxed_in": "r²SCAN", "starting_structure": "a measured one from the Crystallography Open Database"}, "ground_state": {"method": "r²SCAN", "program": "dft", "energy_above_hull_meV_per_atom": 0, "magnetic_order": "none"}, "notes_on_the_results": {"notes": ["Every transition is moved up by 1.14 eV, which makes the least direct gap 2.41 eV, as in HSE06. That is also its band gap.", "The transition across r²SCAN's least direct gap, at the zone-boundary point k = (0, 0.5, 0), is forbidden or nearly so: its Kane energy 2|p|²/m is under 0.01 eV. The first transition at that point whose mean Kane energy is 1 eV or more lies 2.38 eV higher.", "Some polarisation reaches 1 per μm at 2.49 eV, and at 2.60 eV all of them do, a spread of 0.12 eV. The first polarisation lies nearly perpendicular to the bc plane and the last along c, 82° apart.", "Up to 9 eV, the mean ε₂, smoothed by 0.1 eV, has peaks of 2.2 at 3.1 eV, 1.6 at 3.9 eV and 5.1 at 5.6 eV.", "The mean index rises by 0.2009 from 656 to 486 nm, for an Abbe number of 6.4, which doesn't count, since the crystal absorbs at or near those wavelengths.", "Sunlight (AM1.5G) offers 7.3 mA/cm² above the band gap of 2.41 eV, of which a film 500 nm thick on a mirror, with no reflection at its front, absorbs 6.0. With only the radiative loss of a perfect absorber with that gap, a film's efficiency would be 11.6%.", "Spin–orbit coupling, which is left out, narrows the least direct gap by 0.18 eV, and may move the onsets by as much.", "The remaining notes are on the crystal's structure and ground state.", "The ground state's band edges weren't searched for again with spin–orbit coupling, so its gap with that may be too wide."]}, "run_times": {"this_property": ["HSE06 single point with band energies (56 atoms, 6 k-points, bands at 6 k-points): 10 min on 32 vCPUs (Intel Xeon).", "r²SCAN single point with independent-particle optics (56 atoms, 18 k-points, 499 bands, k·p interpolation between the k-points): 2.5 min on 16 vCPUs (Intel Xeon).", "r²SCAN single point with independent-particle optics (56 atoms, 18 k-points, 1 k-point for the optics, 123 empty bands): 2.3 min on 16 vCPUs (Intel Xeon).", "Together these used 6.7 vCPU-hours."]}}